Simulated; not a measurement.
{"formula": "Ca6FeN5", "space_group": "P6_3/mcm", "property": "dielectric response", "method": {"name": "r²SCAN finite displacements for the vibrations and the Born charges, by forces and Berry phases, and HSE06 perturbation theory for the electronic permittivity, at 0 K, in its magnetic order and averaged over that order's domains", "program": "dft", "known_error": "In our tests of this method on magnetic insulators in which HSE06 gave a value, most of them with a U, the electronic permittivity was typically 5% from the measured one (12 crystals, whose mean errors reached 10%), and the static one typically 7% (15, many measured at room temperature, whose mean errors reached 21%)."}, "notes": ["Perturbation theory here doesn't take r²SCAN with spin, so the electronic permittivity is HSE06's, on the same structure.", "The indices and the reflectance, at normal incidence, hold well below the gap and above the vibrations, and the polarisability is by Clausius and Mossotti's relation. A single permittivity is a mean over directions, and the single index and the reflectance follow from the mean electronic permittivity. The principal indices are listed lowest first, and the birefringence is their spread.", "Tensors have x along a and y in the plane of a and b, and a Born tensor is that of the atom at its site's listed position, with a row for each direction of the field. An element's sites are numbered in the structure's order.", "The listed frequencies are harmonic, at Γ and transverse, with each degenerate set given once. Stability away from Γ wasn't calculated.", "The remaining notes are on the crystal's structure and ground state.", "r²SCAN can choose the wrong magnetic order, or give one to a crystal that really has none."], "caution": "Some of these results are doubtful; see the notes after them.", "values": {"static_permittivity": 13.5, "electronic_permittivity": 5.24, "ionic_permittivity": 8.3, "refractive_index": 2.29, "principal_refractive_indices": [2.168, 2.347, 2.347], "birefringence": 0.179, "reflectance_below_the_gap": 0.154, "electronic_polarisability_Å3_per_formula_unit": 28.4, "static_permittivity_tensor": [[14.1, 0, 0], [0, 14.1, 0], [0, 0, 12.3]], "electronic_permittivity_tensor": [[5.51, 0, 0], [0, 5.51, 0], [0, 0, 4.7]], "born_charges_e": [{"site": "Ca", "mean": 2.15, "tensor": [[2.26, 0, -0.1], [0, 2.0, 0], [-0.33, 0, 2.18]]}, {"site": "Fe", "mean": 0.47, "tensor": [[1.79, 0, 0], [0, 1.79, 0], [0, 0, -2.19]]}, {"site": "N1", "mean": -3.01, "tensor": [[-2.91, 0, 0], [0, -2.91, 0], [0, 0, -3.19]]}, {"site": "N2", "mean": -2.45, "tensor": [[-3.74, 0, 0], [0, -2.11, 0], [0, 0, -1.51]]}], "infrared_active_frequencies_cm-1": [123, 179, 212, 218, 256, 281, 314, 375, 478, 690], "permittivity_that_each_adds": [0.1, 1.4, 0.84, 0.88, 1.12, 1.19, 0.56, 1.35, 0.37, 0.49], "other_optical_frequencies_cm-1": [71, 96, 123, 150, 152, 165, 172, 187, 188, 191, 211, 221, 229, 233, 236, 239, 254, 256, 262, 268, 283, 305, 307, 318, 336, 338, 366, 369, 370, 377, 435, 444, 553, 691, 706, 707], "highest_polar_longitudinal_frequency_cm-1": 748}, "structure": {"cell": {"a": 6.211, "c": 12.182}, "sites": [["Ca", "12k", 0.3994, 0, 0.1207], ["Fe", "2a", 0, 0, 0.25], ["N", "4d", "1/3", "2/3", 0], ["N", "6g", 0.7122, 0, 0.25]], "relaxed_in": "r²SCAN", "starting_structure": "a calculated one from the Materials Project"}, "ground_state": {"method": "r²SCAN", "program": "dft", "energy_above_hull_meV_per_atom": 0, "magnetic_order": "antiferromagnetic"}, "notes_on_the_results": {"notes": ["Of the 8.30 that the ions add to the mean permittivity, 1.40 comes from the vibration at 179 cm⁻¹ (kinetic energy 44% Ca, 38% Fe and 18% N), 1.35 from that at 375 cm⁻¹ (85% N and 12% Ca) and 1.19 from that at 281 cm⁻¹ (79% N and 13% Ca). The lowest vibration that adds 0.1 or more is at 123 cm⁻¹ (74% Ca and 26% Fe), and adds 0.10. The polar vibrations' mean frequency, weighted by what each adds and taken over inverse squares, is 245 cm⁻¹.", "The lowest optical vibration's kinetic energy is 88% Ca and 12% N, and the highest one's 100% N.", "Where the gap without exact exchange is narrow or closed, as it is here, HSE06's electronic permittivity can be far off.", "Whether it has a gap depends on its magnetic state, since it is a metal in at least one other that was tried.", "The structure's symmetry forbids piezoelectricity.", "For comparison, the crystal was relaxed again and calculated wholly in PBEsol, with a U of 3.5 eV on Fe. Its volume there is 1.7% smaller. Its gap on the k-mesh is then 0.27 eV. That gives a mean electronic permittivity of 9.27 and a static one of 18.3, with the lowest vibration at 67 cm⁻¹. That relaxation, and any run in PBEsol with phonons or Berry phases, count in this record's times, but not in its values.", "The remaining notes are on the crystal's structure and ground state.", "A distortion to a lower symmetry shifts atoms by up to 0.10 Å, which is averaged out in the structure that is given.", "Without a U, the gap in r²SCAN of a compound with moments on an open d shell can be several times too narrow."]}, "run_times": {"this_property": ["r²SCAN finite-difference Γ-point phonons with their ground state (48 atoms, 54 k-points, spin-polarised): 8.9 h on 16 vCPUs (AMD EPYC).", "r²SCAN single point with Berry-phase polarisation, 73 runs (48 atoms, 72 k-points, spin-polarised): 11 to 21 min each on 16 vCPUs (AMD EPYC), summing to 19 h.", "HSE06 single point (48 atoms, 12 k-points, spin-polarised): 5.9 min on 16 vCPUs (AMD EPYC).", "HSE06 DFPT permittivity and Born charges with their ground state (48 atoms, 12 k-points, further k-points of its own for the field's response, spin-polarised): 34 min on 32 vCPUs (AMD EPYC).", "PBEsol+U single point, 8 runs (spin-polarised): from 39 s (96 atoms, 8 k-points) to 3.0 min (96 atoms, 32 k-points) on 16 vCPUs (AMD EPYC), summing to 10 min.", "PBEsol+U search for the lowest filling of the orbitals (96 atoms, 3 k-points, spin-polarised, light settings): 92 s on 16 vCPUs (AMD EPYC).", "PBEsol+U relaxation, 2 runs (96 atoms, spin-polarised): 4.4 min (30 k-points, 2 steps) and 4.8 min (12 k-points, 8 steps) on 16 vCPUs (AMD EPYC).", "PBEsol+U single point with band energies, 3 runs (48 atoms, 54 k-points, spin-polarised): from 79 s (bands at 11 k-points) to 3.1 min (bands at 86 k-points) on 16 vCPUs (AMD EPYC), summing to 6.4 min.", "PBEsol+U DFPT Γ-point phonons, permittivity and Born charges with their ground state (48 atoms, 54 k-points, spin-polarised): 14 h on 32 vCPUs (Intel Xeon).", "Together these used 910 vCPU-hours."]}}